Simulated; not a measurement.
{"formula": "Ga2S3", "space_group": "P6_1", "property": "point defect", "of": {"defect": "O on S's site", "site": ["S", "6a", 0.0138, 0.6744, 0.7113]}, "method": {"name": "r²SCAN supercell at one k-point, searched from several starting structures in PBEsol, corrected for its size, and set against HSE06's band edges", "program": "VASP 6.6.1, with our DFT code for the band edges and the permittivity, and pydefect 0.10.1 for the correction", "known_error": "This sort of defect wasn't checked systematically, but donors' levels deeper than 0.1 eV were 0.4 eV from measured ones on average, and anion vacancies' 0.6 eV, and localised holes were up to 0.8 eV too deep; formation energies were 0.5 eV off for Schottky and Frenkel pairs, nearly all in halides, and a like calculation of neutral oxygen vacancies was 0.8 eV off."}, "notes": ["O₂ is taken as no richer than at 1000 K and 1 bar, and all else is at 0 K.", "An electron that might trap itself beside it wasn't sought. Only the nearest neighbours are listed, so longer bonds may be left out. HSE06 often makes so wide a gap too narrow, by a few tenths of an eV or, in the widest, by over 2 eV, so levels may lie further from one edge or both than is given, and one just inside the true gap may be missed. The edges' error also passes into the formation energies of charged states, and of those with a shallow or localised carrier.", "The remaining notes are on the crystal's structure and ground state.", "The gap in r²SCAN is typically 20 to 30% too narrow, by our tests."], "values": {"host_band_gap_eV": 2.93, "stable_charges": [1, 0], "transition_levels": [{"charges": "+1/0", "above_valence_band_eV": 0.19, "below_conduction_band_eV": 2.74, "kind": "hole localised at the defect"}], "formation_energy_with_fermi_level_at_valence_band_top_eV": {"+2": 1.31, "+1": 0.33, "0": 0.52, "-1": 3.72, "-2": 6.39}, "formation_energy_with_fermi_level_in_mid_gap_eV": 0.52, "growth_for_these_energies": {"favours_the_defect": "most", "chemical_potentials_from_elements_at_0_K_eV": {"O": -3.08, "S": -0.95}, "in_equilibrium_with": ["solid Ga₂O₃ from the Materials Project"]}, "unpaired_electrons": {"+1": 1, "0": 0}, "capture_of_a_carrier": {"charge_before": 1, "captures": "electron", "zero_phonon_line_eV": 2.74, "relaxation_energy_eV": 0.49, "mean_phonon_energy_meV": 33, "huang_rhys_factor": 14.9, "classical_barrier_to_nonradiative_capture_eV": 2.6, "emission_peak_if_radiative_eV": 2.25, "emission_width_at_300_K_eV": 0.4}}, "structure": {"cell": {"a": 6.477, "c": 18.14}, "sites": [["Ga", "6a", 0.0055, 0.3316, 0], ["Ga", "6a", 0.0183, 0.364, 0.6636], ["S", "6a", 0.0014, 0.3457, 0.872], ["S", "6a", 0.0149, 0.3337, 0.5363], ["S", "6a", 0.0138, 0.6744, 0.7113]], "relaxed_in": "r²SCAN", "starting_structure": "a calculated one from the Materials Cloud three-dimensional crystals database, as copied in the data set Massive Atomic Diversity"}, "ground_state": {"method": "r²SCAN", "program": "our DFT code", "energy_above_hull_meV_per_atom": 0, "magnetic_order": "none"}, "notes_on_the_results": {"notes": ["Charges from +2 to −2 were calculated, in a supercell of 90 atoms whose images lie 11.2 Å apart. There, at one mean-value k-point, away from Γ, VASP relaxed 20 defect structures with PBEsol, and then, with r²SCAN, the best at each charge that the defect held. A relaxation stops, often at its first step in the second functional, once it is predicted to gain under 4 meV more in the first or 8 meV in the second, and that gain is counted. One that runs out of steps may have up to 50 meV left. The size correction (after Kumagai and Oba) uses a static permittivity of 8.5 to 10.9 by axis. Of three sites it is on the one that is lowest at a charge of 0, by 0.02 and 0.09 eV in PBEsol. Its other charges were started only there, and on another site its levels may differ.", "Aligned by the mean electrostatic potential, HSE06's valence-band top lies 0.42 eV below r²SCAN's, and its conduction-band bottom 0.20 eV above r²SCAN's, whose gap is 2.31 eV with the supercell's settings. Unless it is said below, a deep level stays put while those edges move, so its depth changes by that edge's shift.", "At the level (+1/0) the hole is localised on a pair of S that were 3.71 Å apart. Its energy is taken from the orbital that it empties, in the distorted cell with that orbital filled, since r²SCAN would spread it out, and moves with the valence-band top from r²SCAN to HSE06. No negative state was found to be stable in the gap (though the crossing (0/−2) lies only 0.01 eV inside the conduction band).", "At a charge of 0, it has 2 Ga at 1.80 Å, where S had 2 Ga at 2.20 Å, and lies 0.5 Å off the site. At a charge of +1 the defect has the localised hole. It is shared by two S, which close from 3.71 to 3.22 Å and hold 43% and 33% of its orbital.", "At a charge of −2 it or the atoms near it can rearrange, but the best such structure that was found misses being stable by 0.02 eV where it comes nearest: it has 2 Ga at 1.78 to 1.86 Å, where S had 2 Ga at 2.20 Å, and lies 0.8 Å off the site, and one Ga atom has moved 1.7 Å off its site.", "At a charge of +1 the defect can capture an electron from the conduction-band bottom, which frees 2.74 eV. The atoms then move, by 3.7 amu^½ Å in mass-weighted distance, and give 0.49 eV to phonons, so the emission peaks at 2.25 eV. Of that relaxation, 0.08 eV is the correction for the cell's size, mostly for the ions' polarisation beyond it. The motion and its forces are only those within the cell. By the forces that set off that motion, the phonons' mean energy is 33 meV, and so the Huang–Rhys factor is 15. That makes the band 0.30 eV wide at half its height in the cold, and 0.40 eV at 300 K. The two states' parabolas cross 2.6 eV up, which is the classical barrier to capture without light. Any error in HSE06's gap passes into these energies. Stiff modes rule the phonons' mean energy, so the Huang–Rhys factor is a lower bound. In our tests in GaN, this method's emission peaks were 0.15 to 0.9 eV too low."]}, "run_times": {"this_property": ["Our DFT code, r²SCAN single point (30 atoms, 32 k-points): 25 s on 4 vCPUs (AMD EPYC).", "Our DFT code, HSE06 single point with band energies (30 atoms, 32 k-points, bands at 2 k-points): 3.2 min on 32 vCPUs (AMD EPYC).", "Our DFT code, r²SCAN single point with band energies (30 atoms, 50 k-points, bands at 4 k-points): 13 s on 16 vCPUs (AMD EPYC).", "Our DFT code, r²SCAN DFPT Γ-point phonons, permittivity and Born charges with their ground state (30 atoms, 50 k-points, further k-points of its own for the field's response): 4.8 min on 16 vCPUs (AMD EPYC).", "pydefect, finite-size charge corrections, 24 runs: 2 to 6 s each on 4 vCPUs (Intel Xeon), summing to 67 s.", "Its runs, timed or not, include those on the perfect crystal, and any on an element, but not those behind its hull of competing phases."]}}